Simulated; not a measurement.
{"fragment": "AlH", "formula": "AlH", "face": "RuAl(110)", "about": "Part of a network of reactions for the thermal atomic layer deposition of RuAl on itself. The slab was cut from the crystal at rev-vdW-DF2's lattice (a = 2.993 Å), and is 6.3 Å thick, with its lowest 50% of atoms held and Al and Ru outermost. In rev-vdW-DF2 its surface energy is 42% above that of the lowest face that was tried, (100), at chemical potentials midway between those of the film's equilibria with its two neighbouring solids. In rev-vdW-DF2's tests of this slab with Cl, CO and an adatom, a finer k-mesh than the energies' moved an energy of adsorption by up to 0.007 eV (0.4%), a wider cell (where the site was the same) by 0.01 eV (0.6%), and more held layers by 0.05 eV (2.7%), where the percentages are of those energies' mean size. The clean slab has no moment in rev-vdW-DF2, but r²SCAN+rVV10 has a magnetic state that is 1 meV an atom lower, which isn't used.", "method": "Plane-wave PAW DFT. rev-vdW-DF2 made the structures and vibrations, from starts that learned potentials proposed, and r²SCAN+rVV10, optB88-vdW and RPBE are single points on those structures. optB88-vdW is close kin to rev-vdW-DF2, so their agreement shows little, and RPBE has no dispersion, so it binds large fragments too weakly. A star marks what is adsorbed. Each fragment is alone in its cell on a clean face, where a film that grows is crowded and rough. Energies are electronic, with no zero-point energy unless they say so. The slab is Al32Ru32, with its lowest 32 atoms held, in a cell of 1.01 nm² by 22.5 Å, with a dipole correction. Its k-mesh is 2×2 shifted for structures and 3×3 for energies, which are extrapolated from a Gaussian smearing of 0.2 eV. Each energy had a search for lower electronic states. rev-vdW-DF2's also tested for a magnet, and the other methods have spin only where it found one. Free molecules and solids were relaxed in rev-vdW-DF2 too, in cells and meshes of their own, and each method has one cutoff for them and the slab. Atoms count as bonded within 1.22 times the sum of their covalent radii plus 0.1 Å, and hollows of different stacking aren't told apart. Wavenumbers are with the slab held still, so by the reduced mass the stretch of a bond to one of its atoms is too low, by up to about half where that atom is much the lighter.", "search": "The learned potential PET-MAD relaxed 32 starts, which were made by docking it at random sites. It then tried 16 changes to the lowest. Another learned potential relaxed 48 more starts. DFT relaxed 2 of the proposed structures.", "known_errors": ["Against 9 binding energies of H, O and small molecules on Ru, Rh and Ir, derived from measurements, the mean absolute error was 0.33 eV (29% of the mean size) in rev-vdW-DF2, 0.49 (43%) in r²SCAN+rVV10, 0.33 (29%) in optB88-vdW and 0.29 (25%) in RPBE. In rev-vdW-DF2, all of them were too strong. RPBE's error is mostly that of NH₃ and two alkanes, which it binds too weakly or not at all. In rev-vdW-DF2, 7 differences between them of over 0.2 eV (0.61 on average) were 25% off, and 100% had the right sign. So rev-vdW-DF2 missed our pass mark (0.2 eV and 25%, with differences under 50% off and 85% right in sign). Trends between faces are barely tested. No measured case had a halogen, a precursor or a large ligand, or was on Mo or a compound.", "In all 26 whole reactions that were checked against tabulated enthalpies (of metal halides, carbonyls and RuO₄), all four methods put the way from the gaseous precursor to the film too far uphill, by a mean 1.6 to 1.9 eV a molecule (47% to 57% of the mean size). Their spread doesn't show this error, and how it's shared among the steps is unknown.", "A random 75 early fragments were searched again, about three times as hard and from another seed. In rev-vdW-DF2 that found a state over 0.1 eV lower (3% of a mean formation energy) in 6 of them, by at most 0.8 eV. The larger ones among them had had about 50 to 65 starts on PET-MAD, where later ones have 112."], "first_starts_that_became_something_else_on_PET-MAD": {"Al* + H*": 2}, "formation_energy_eV": {"reaction": "Al(solid) + 0.5 H2(g) → AlH*", "rev-vdW-DF2": -1.29, "r²SCAN+rVV10": -1.39, "optB88-vdW": -1.3, "RPBE": -0.95, "range": "0.44 eV, 36% of their mean size (0.10 eV without RPBE)", "signs": "agree"}, "in_rev-vdW-DF2": {"bonded": "Al to 2 Al and 2 Ru; H to 1 Ru", "bonds_to_the_slab_Å": {"Al1–Ru(s)": [2.38, 2.43], "Al1–Al(s)": [2.85, 2.85], "H2–Ru(s)": [1.7]}, "own_bonds_Å": {"Al1–H2": 1.92}, "bader_charge_e": 0.74, "bader_charges_e": {"Al1": 1.13, "H2": -0.4}, "work_function_eV": {"clean": 4.91, "with_it": 4.61}, "d_band_centre_of_the_bonded_atoms_when_clean_eV": -0.83, "largest_move_of_a_slab_atom_Å": 0.13, "wavenumbers_cm-1": "140 217 246 293 612 1593", "poses_and_their_eV_above_it_on_the_structures_mesh": [["Al to 2 Al and 2 Ru; H to 1 Ru", 0.0], ["Al to 2 Al and 2 Ru", 0.22]], "structure_Å": "Al1 0.00 0.00 1.87; H2 1.11 1.57 1.74; Al(s) -1.71 1.25 -0.04; Al(s) 1.75 -1.20 -0.04; Ru(s) -0.87 -1.23 0.03; Ru(s) 0.94 1.33 0.07"}, "run_times": ["a search for a fragment's poses with the learned potential PET-MAD (66 atoms): 139 s on 16 vCPUs (Intel Xeon).", "relaxations with a learned potential, and not DFT (66 atoms): 4 s on one shared H100.", "rev-vdW-DF2 relaxation of a slab, 3 runs (64 to 66 atoms): 22 to 89 s each on 16 vCPUs (AMD EPYC, Intel Xeon).", "rev-vdW-DF2 single point on a slab, with a search for lower electronic states, 3 runs (64 to 66 atoms): 40 to 566 s each on 16 vCPUs (AMD EPYC, Intel Xeon).", "r²SCAN+rVV10 single point on a slab, with a search for lower electronic states, 2 runs (64 to 66 atoms): 60 to 81 s each on 16 vCPUs (AMD EPYC).", "optB88-vdW single point on a slab, with a search for lower electronic states, 2 runs (64 to 66 atoms): 30 to 61 s each on 16 vCPUs (AMD EPYC, Intel Xeon).", "RPBE single point on a slab, with a search for lower electronic states, 2 runs (64 to 66 atoms): 22 to 33 s each on 16 vCPUs (Intel Xeon).", "rev-vdW-DF2 force constants of an adsorbate by finite differences in the DFT code (66 atoms): 579 s on 16 vCPUs (Intel Xeon)."]}